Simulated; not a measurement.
{"film": "amorphous In–Ga–Zn oxide (In:Ga:Zn = 2:1:2)", "defect": "an oxygen vacancy", "method": "Plane-wave PAW DFT in VASP 6.6.1, with the potentials In_d, Ga_d_GW, Zn, O and H, at 450 eV, in a periodic amorphous cell of about 72 metal atoms, made self-consistent at the one k-point (¼, ¼, ¼). Each run begins with a rough one in PBEsol, which in a charged cell gives a BRMIX warning, as it starts from neutral atoms. Every run is a single point at a structure that r²SCAN relaxed in our DFT code, in a cell that a learned potential had quenched. A defect's structure is a minimum from a search about one site. It needn't be the lowest there, nor its charge the stable one. The cell has one defect for about 100 O, and a uniform background cancels any charge. Its O are matched to the perfect film's by the least movement, which also names any vacant site, and a distance from the defect is from the nearest of that site and its H. r²SCAN and LAK are meta-GGAs, and HSE06 is a screened hybrid. A quadrupole coupling, as NMR sees it, is C_Q = eQV_zz/h, where V_zz is the largest principal value in size of the electric field gradient at the nucleus, with the atoms at rest and no spin. η is that tensor's asymmetry, from 0 to 1, and near 1 the sign of C_Q means little. Q is 2.85783 for ²H, −25.58 for ¹⁷O, 772 for ¹¹⁵In, 107 for ⁷¹Ga and 122 for ⁶⁷Zn, in mb (Pyykkö, Mol. Phys. 116, 1328, 2018), the last good to 8%. The cores are frozen, so their polarisation is left out. The atoms described are any H, any hydroxyl's O, the nearest metal to any H on metal and, where electrons are trapped, the nearby metal or pair of metals whose spheres gain most s electrons in r²SCAN. Beside an H, those must also match the metals that hold the electrons in our DFT code. If that leaves no O or no metal, the most changed one is added, which is that within 4 Å whose 1s level the defect moves most, up or down. In, Ga and Zn count as bonded to O within 2.65, 2.35 and 2.5 Å, and to H within 2.45, 2.2 and 2.25, and H to O within 1.3.", "film's_making": "The film is modelled by 7 cubic, periodic and stoichiometric cells of 161 atoms, with no surface and no hydrogen of their own. A learned potential cooled each from a melt, at 10 K/ps from 1,900 to 700 K, at no pressure. 1 more of this film's cells was dropped for beginning to crystallise. r²SCAN relaxed the cells to zero pressure, though a cube keeps a shear stress of about 1 GPa, and aged them: it put a vacancy (neutral, and +2) or a proton at each O, or a hydride beside each metal atom, relaxed, undid that and relaxed again, and kept any form that was over 0.04 eV lower with no O–O or metal–metal bond. A wider search can still find lower ones. A sputtered or ALD film isn't made so, and its structure may differ.", "known_errors": "Against PySCF's r²SCAN with all electrons in 11 small molecules, the gradients at In, Ga and Zn were on average 10 to 12% too small with the usual potentials, and 2 to 4% with semicore ones, which free the next s and p shells. With either they were about 4% too small at O, and 3% too large at H. In four cells of amorphous InGaZnO₄, semicore potentials raised In's by 10%, Ga's by 9% and Zn's by 4%. No value here is corrected for that. In five defects' cells with the usual potentials, a cutoff of 600 eV or four k-points moved an element's in r²SCAN by under 1% on average. No larger cell was tried, and no second code has repeated a film.", "lab_check": "Against seven measured couplings of Zn, Ga and O in crystalline oxides and hydroxides, r²SCAN's median miss was 20%, which misses our bar of 15%, LAK's 20% and HSE06's 18%. r²SCAN's were 20 to 26% too small at three Ga, 43% at the one Zn, and up to 17% too large at three O. With semicore potentials, which we tried afterwards, its median miss was 18%. We found none at In or H, or in a film.", "series": "Quadrupole couplings: oxygen vacancies in amorphous In–Ga–Zn oxide (In:Ga:Zn = 2:1:2)", "cell": {"name": "cell 3, site 116", "atoms_with_no_defect": "In28 Ga14 Zn28 O91", "side_Å": 12.62, "film's_density_g/cm³": 6.03}, "charge": "+2", "metals_about_the_vacant_site_in_the_perfect_film": "In2Zn", "atoms_within_4_Å_of_the_defect_or_described_below,_by_their_numbers_in_this_cell,_xyz_in_Å": "the vacant site: 0.00 0.00 0.00; O 86: 0.74 -0.99 1.38; In 23: 1.63 -1.55 -0.67; In 24: 0.81 0.92 2.06; O 101: -2.45 -0.98 0.66; Zn 49: -0.11 2.75 -0.43; O 93: 0.41 -1.24 -2.50; In 21: -0.98 -2.25 1.40; O 141: 0.73 1.82 -2.05; O 140: 1.47 2.39 0.75; O 137: -1.29 2.43 1.06; O 113: 0.14 -3.03 -0.27; In 4: -2.70 -0.53 -1.34; O 157: 3.03 0.00 -0.59; Zn 54: 2.35 1.74 -1.03; Ga 37: 0.04 0.46 -3.10; O 135: -1.77 0.53 -2.87; Zn 46: -0.78 -2.92 -2.03; O 142: -3.27 1.61 -0.87; In 10: 2.57 -1.63 2.52; O 136: 2.62 0.42 2.92", "nuclei": [{"nucleus": "¹⁷O of atom 86", "is": "the most changed O within 4 Å", "neighbours_(and_how_many_O_each_metal_has)": "In at 2.03 Å (4 O), In at 2.12 Å (5 O), In at 2.25 Å (5 O), In at 2.30 Å (6 O)", "from_the_defect_Å": 1.85, "in_the_perfect_film": "In at 2.07 Å (5 O), In at 2.13 Å (5 O), In at 2.15 Å (5 O), Zn at 2.20 Å (4 O)", "moved_from_there_Å": 1.25, "in_the_perfect_film_in_r²SCAN": {"C_Q_MHz": -2.14, "η": 0.62}, "C_Q_MHz": {"r²SCAN": -1.62, "LAK": -1.47, "HSE06": -1.72}, "η": {"r²SCAN": 0.48, "LAK": 0.39, "HSE06": 0.53}}, {"nucleus": "¹¹⁵In of atom 24", "is": "the most changed metal within 4 Å", "neighbours": "O at 2.03, 2.04, 2.07 and 2.08 Å; nearest metal Ga at 3.01 Å", "from_the_defect_Å": 2.4, "in_the_perfect_film": "O at 2.10, 2.13, 2.13, 2.14 and 2.15 Å; nearest metal Zn at 2.97 Å", "moved_from_there_Å": 0.26, "in_the_perfect_film_in_r²SCAN": {"C_Q_MHz": 205, "η": 0.21}, "C_Q_MHz": {"r²SCAN": -231, "LAK": -227, "HSE06": -243}, "η": {"r²SCAN": 0.5, "LAK": 0.5, "HSE06": 0.49}}], "other_atoms_within_4_Å": {"columns": "the atom (and its neighbours), its distance from the defect in Å, C_Q in MHz in the perfect film in r²SCAN, the same here in r²SCAN, LAK and HSE06, and η here in r²SCAN", "rows": ["In 23 (6 O) 2.35 192 -211 -210 -224 0.90", "O 101 (In3) 2.72 5.69 5.88 5.44 6.19 0.36", "Zn 49 (4 O, was 5 O) 2.79 35.6 43.7 44.5 44.0 0.26", "O 93 (InGaZn2) 2.82 -2.51 2.41 2.32 2.51 0.75", "In 21 (5 O) 2.82 -219 127 126 132 0.25", "O 141 (GaZn3) 2.84 -2.82 -2.77 -2.55 -2.92 0.86", "O 140 (In2Zn2) 2.90 2.68 3.33 3.12 3.49 0.20", "O 137 (Ga2Zn) 2.95 4.38 3.26 3.07 3.40 0.49", "O 113 (In2Zn2) 3.04 -1.48 1.26 1.20 1.28 0.68", "In 4 (5 O) 3.06 -290 -230 -228 -245 0.86", "O 157 (In3Zn) 3.08 -2.35 -1.99 -1.88 -2.14 0.99", "Zn 54 (4 O) 3.10 19.7 28.8 29.4 29.3 0.21", "Ga 37 (4 O) 3.14 -11.2 -9.8 -9.8 -10.2 0.40", "O 135 (In2Ga) 3.41 4.47 4.40 4.03 4.68 0.81", "Zn 46 (4 O) 3.63 -25.9 25.4 25.8 25.8 0.94", "O 142 (In3Ga) 3.74 -1.86 -2.37 -2.28 -2.44 0.28", "In 10 (5 O) 3.95 171 -182 -181 -195 0.31", "O 136 (In2Zn) 3.95 4.02 3.92 3.67 4.12 0.21"]}, "run_times": ["r²SCAN ground state, with core levels and field gradients, in VASP, 2 runs (160 to 161 atoms): 564 to 779 s each on 16 vCPUs (AMD EPYC).", "LAK ground state, with core levels and field gradients, in VASP (160 atoms): 993 s on 16 vCPUs (AMD EPYC).", "HSE06 ground state, with core levels and field gradients, in VASP (160 atoms): 2,849 s on 16 vCPUs (AMD EPYC)."]}